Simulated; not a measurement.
{"material": "amorphous La₂Si₂O₇", "defect": "interstitial Mg", "method": "These results are calculated by density functional theory, in the hybrid HSE06 unless a key names another functional. The film is modelled by 6 periodic cells, with no surface, which were chosen from 8 for a low energy, a wide gap and few dangling bonds. First the learned potential PET-MAD-S 1.6 quenched them from the melt at about 70 K/ps, with springs to keep hot anions from pairing. r²SCAN then aged each by keeping whichever of over 100 local disturbances lowered it, and r²SCAN+rVV10 relaxed it to zero stress. Plain r²SCAN then relaxed its atoms once more. Each site is a random hollow of a cell. The film only relaxes about the defect, and isn't melted or annealed with it, so an impurity that was there during growth may be bonded otherwise. The search can move the defect by a bond or more, and to another place at each charge. Our plane-wave PAW DFT code relaxed each charge at fixed volume and spin, first in r²SCAN (500 eV) from distorted starts and from the neighbouring charges' structures, and then in HSE06 (450 eV) from the best of those, at Γ. Spin–orbit coupling and zero-point motion are left out. Charged cells have Kumagai and Oba's correction, and vertical levels that of Gake et al., both in our own code, with the film's dielectric constants from perturbation theory in r²SCAN, at Γ in one to three of its cells.", "known_error": "In our tests, mostly on vacancies, H and main-group guests in oxides and nitrides, a site's thermodynamic level in HSE06 moved by 0.05 eV in VASP at the same structures (root mean square), by 0.2 in a cell four times as large, and by 0.2 with 60% more starts, which moved a mean of six sites by 0.1. Most hardly moved, and a few by 1 eV or more. Those starts moved HSE06's vertical levels by 0.4 eV, and formation energies in both HSE06 and r²SCAN by 0.2, apart from two sites in Si₃N₄. Where we compared them, HSE06's gaps of such cells lay from about 1.5 eV under measured ones (SiO₂ and AlN) to about 1 over (Nb₂O₅), so whether a level near an edge is in a real film's gap isn't settled.", "check_against_measurements": "In HSE06, eleven vertical levels in amorphous oxides were 0.9 eV from measured absorption, photoemission and detrapping energies (root mean square), which misses our bar of 0.6, though an absorption also has the attraction that these leave out. The error in a change was 1.2 eV, against 2.1 for predicting none. HSE06's thermodynamic levels in two silicate glasses failed against redox potentials in melts: under 80% of pairs were in order, and changes were worse than predicting none. A melt compensates each charge and these cells don't, and the errors follow the defect's charge, by about 1 eV for each unit.", "definitions": "A level is the Fermi level at which two relaxed charges are equal in energy, whatever barrier lies between them. A vertical level keeps the atoms of its first charge, and has no attraction between electron and hole. Each method's edges are its own highest filled and lowest empty levels of the same cell with nothing added. They can be tail states, and they and the film's own traps can lie on the miscoordinated atoms that a fast quench leaves. U is the level at which a charge gains an electron less that at which it loses one. It is given only at sites where every carrier is on or beside the defect, and the spin on the Mg changes in both steps with no bond between anions made or broken, so its mean needn't be the difference of the mean levels. A carrier counts as spread if under about half of it lies in a sphere of 15 atoms' volume. So small a cell can't hold a shallow, hydrogen-like state. A state with no unpaired electron is spin-restricted. Each method has its own state of each charge, which is the lowest that it found, except that one with a spread carrier has to be 0.7 eV lower to count, and one with a carrier trapped elsewhere 0.5 eV. Charges that weren't tried can be lower, as the film itself can trap further carriers. A bond is any contact within 0.45 Å of the covalent radii's sum that no third atom bridges at over 80°. Formation energies have the Fermi level at the method's own valence edge, and exchange atoms with hcp Mg. They leave out what the glass itself gained, where undoing the defect shows a gain. If the Mg held all the change, its formal valence would be the charge. An atom's spin or share is that in its Voronoi cell.", "charges_tried": ["+2", "+1", "0"], "site": "4 of 6", "place_angstrom": [11.25, 1.35, 3.83], "the_host_cells_atoms_by_number_of_bonds_in_r2scan": {"La": {"7": 9, "8": 11}, "O": {"2": 6, "3": 37, "4": 27}, "Si": {"4": 20}}, "structure_before_relaxing_made_from_the_r2scan_host": {"lattice_angstrom": [[11.594, 0.433, 0.045], [0.423, 11.785, 0.27], [0.039, 0.266, 11.547]], "positions_angstrom": {"La1": [11.69, 1.93, 10.13], "La2": [5.4, 6.69, 3.81], "La3": [5.54, 3.78, 9.03], "La4": [1.68, 7.11, 2.46], "La5": [2.42, 5.55, 10.55], "La6": [10.77, 10.12, 4.49], "La7": [8.14, 5.8, 6.64], "La8": [7.86, 1.91, 0.59], "La9": [6.94, 9.87, 1.71], "La10": [2.31, 8.51, 5.87], "La11": [8.22, 9.17, 9.61], "La12": [11.23, 7.42, 8.13], "La13": [4.3, 11.31, -0.35], "La14": [8.88, 5.69, 10.52], "La15": [5.72, 9.76, 6.34], "La16": [11.24, 1.86, 6.17], "La17": [9.52, 6.13, 2.95], "La18": [7.69, 0.69, 6.08], "La19": [2.5, 3.75, 3.77], "La20": [3.79, 1.37, 6.9], "O21": [11.83, 5.57, 4.06], "O22": [1.17, 5.06, 8.59], "O23": [5.04, 6.18, 0.65], "O24": [7.42, 1.89, 9.53], "O25": [5.51, 12.78, 9.32], "O26": [6.96, 2.61, 4.5], "O27": [6.04, 2.8, 6.89], "O28": [5.96, 5.86, 8.06], "O29": [0.39, 9.15, 11.38], "O30": [3.55, 8.46, 3.29], "O31": [6.94, 7.68, 5.48], "O32": [5.33, 1.5, 0.43], "O33": [8.02, 8.3, 3.1], "O34": [1.81, 0.94, 11.66], "O35": [9.4, 1.95, 4.73], "O36": [0.67, 3.67, 10.91], "O37": [2.05, 1.39, 5.09], "O38": [5.17, 3.83, 1.8], "O39": [0.91, 8.43, 4.11], "O40": [6.08, 4.99, 5.26], "O41": [8.93, 7.01, 8.53], "O42": [1.37, 4.0, 6.07], "O43": [10.89, 7.77, 1.8], "O44": [10.59, 5.49, 6.58], "O45": [0.71, 11.15, 8.43], "O46": [10.34, 11.55, 6.72], "O47": [8.82, 4.54, 4.57], "O48": [3.11, 2.29, 1.72], "O49": [8.54, 3.02, 2.39], "O50": [0.53, 2.5, 1.81], "O51": [6.31, 8.57, 8.31], "O52": [4.29, 7.69, 7.0], "O53": [1.46, 4.9, 1.29], "O54": [5.73, 9.53, 3.85], "O55": [9.49, 2.04, 7.83], "O56": [4.49, 10.74, 1.95], "O57": [4.0, 3.8, 10.99], "O58": [3.32, 5.77, 3.69], "O59": [3.26, 3.56, 8.01], "O60": [9.45, 9.68, 0.51], "O61": [6.91, 4.52, 11.41], "O62": [11.02, 10.83, 2.35], "O63": [8.01, 4.22, 8.55], "O64": [0.96, 11.17, 5.2], "O65": [8.16, 10.04, 5.28], "O66": [7.0, 11.34, 10.95], "O67": [2.44, 0.51, 9.03], "O68": [9.53, 3.19, 10.31], "O69": [7.12, 7.39, 10.9], "O70": [3.52, 10.73, 4.56], "O71": [10.12, 7.74, 10.82], "O72": [5.87, 11.94, 6.24], "O73": [5.31, 8.88, 0.04], "O74": [7.66, 11.35, 8.43], "O75": [1.63, 0.33, 2.7], "O76": [1.45, 7.59, 9.46], "O77": [4.32, 2.97, 4.97], "O78": [2.56, 7.76, 11.76], "O79": [3.18, 10.48, 7.41], "O80": [0.26, 9.03, 6.87], "O81": [9.88, 0.77, 11.46], "O82": [1.09, 6.57, 6.18], "O83": [2.54, 9.91, 10.04], "O84": [10.27, 9.83, 8.85], "O85": [8.49, 11.58, 1.96], "O86": [7.05, 5.7, 2.22], "O87": [4.61, 7.21, 9.77], "O88": [10.37, 4.9, 1.03], "O89": [0.79, 2.45, 7.99], "O90": [9.53, 7.72, 5.08], "Si91": [0.27, 3.86, 0.87], "Si92": [10.62, 8.49, 0.39], "Si93": [7.01, 12.23, 9.6], "Si94": [9.93, 11.14, 1.26], "Si95": [1.67, 3.8, 7.73], "Si96": [8.14, 8.49, 4.73], "Si97": [11.13, 10.62, 7.77], "Si98": [1.75, 8.6, 10.66], "Si99": [2.35, 10.9, 8.71], "Si100": [4.25, 9.9, 3.3], "Si101": [8.48, 3.08, 3.99], "Si102": [5.8, 3.42, 5.39], "Si103": [5.27, 7.3, 8.23], "Si104": [6.13, 5.0, 1.11], "Si105": [5.52, 7.63, 11.11], "Si106": [1.83, 0.02, 4.26], "Si107": [8.7, 2.83, 8.96], "Si108": [11.91, 5.7, 5.68], "Si109": [1.73, 1.4, 1.53], "Si110": [4.41, 2.76, 0.8], "Mg111": [11.25, 1.35, 3.83]}}, "gap_in_hse06_ev": 5.71, "gap_in_r2scan_ev": 4.49, "levels": [{"charges": "+2/+1", "above_valence_edge_in_hse06_ev": 4.49, "below_conduction_edge_in_hse06_ev": 1.23, "above_valence_edge_in_r2scan_ev": 3.61}, {"charges": "+1/0", "above_valence_edge_in_hse06_ev": 5.02, "below_conduction_edge_in_hse06_ev": 0.7, "above_valence_edge_in_r2scan_ev": 3.96}], "vertical_levels": [{"from_charge": "+1", "to_charge": "+2", "above_valence_edge_in_hse06_ev": 2.97, "below_conduction_edge_in_hse06_ev": 2.74}, {"from_charge": "0", "to_charge": "+1", "above_valence_edge_in_hse06_ev": 3.96, "below_conduction_edge_in_hse06_ev": 1.75}], "u_by_charge_in_hse06_ev": {"+1": 0.53}, "states_in_hse06": [{"charge": "+2", "unpaired_electrons": 0, "lowest_of_the_charges_tried_at_fermi_levels": "below 4.49 eV", "formation_energy_in_r2scan_ev": -6.64, "correction_included_in_hse06_ev": 0.76, "bonds_of_the_added_Mg": "O at 1.99, O at 2.04, O at 2.10, O at 2.10, O at 2.48 Å", "unpaired_electrons_tried_in_either_method": [0], "starts": {"HSE06": 1, "r²SCAN": 7}, "largest_force_ev_per_angstrom": 0.016, "relaxed_positions_of_atoms_that_moved_over_0.15_angstrom": {"La6": [10.81, 9.99, 4.68], "La8": [7.62, 1.94, 0.51], "La16": [11.31, 1.81, 6.31], "O22": [1.35, 5.11, 8.59], "O26": [7.16, 2.56, 4.54], "O30": [3.68, 8.37, 3.44], "O32": [5.17, 1.47, 0.4], "O35": [9.75, 2.05, 4.53], "O39": [1.05, 8.56, 4.1], "O43": [10.98, 7.92, 1.97], "O49": [8.76, 2.82, 2.37], "O50": [0.36, 2.4, 1.73], "O54": [5.77, 9.68, 3.85], "O55": [9.38, 2.08, 7.71], "O56": [4.38, 10.63, 1.92], "O59": [3.32, 3.47, 7.88], "O60": [9.53, 9.87, 0.86], "O62": [10.7, 11.44, 2.83], "O71": [9.88, 7.89, 11.12], "O75": [1.49, 0.45, 2.77], "O76": [1.32, 7.57, 9.64], "O77": [4.47, 2.86, 4.9], "O81": [9.87, 1.05, 11.87], "O85": [8.23, 11.72, 2.0], "Si92": [10.6, 8.62, 0.58], "Si94": [9.76, 11.35, 1.54], "Mg111": [10.42, 1.65, 2.57]}}, {"charge": "+1", "unpaired_electrons": 1, "carriers": "on or beside the defect", "lowest_of_the_charges_tried_at_fermi_levels": "above 4.49 eV and below 5.02 eV", "formation_energy_in_r2scan_ev": -3.02, "correction_included_in_hse06_ev": 0.25, "bonds_of_the_added_Mg": "O at 2.00, O at 2.05, O at 2.17, O at 2.30 Å", "atoms_with_most_spin": [{"atom": "Mg111", "spin": 0.3}, {"atom": "La16", "spin": 0.2, "from_the_added_atom_angstrom": 3.4, "bonds": "O at 2.40, O at 2.43, O at 2.46, O at 2.49, O at 2.59, O at 2.65, O at 2.92, O at 3.06 Å"}], "unpaired_electrons_tried_in_either_method": [1], "starts": {"HSE06": 2, "r²SCAN": 13}, "largest_force_ev_per_angstrom": 0.026, "relaxed_positions_of_atoms_that_moved_over_0.15_angstrom": {"La2": [5.4, 6.44, 3.81], "La4": [1.75, 7.0, 2.57], "La6": [10.81, 10.01, 4.61], "La8": [7.73, 2.07, 0.63], "La15": [5.64, 9.64, 6.23], "La16": [11.34, 1.87, 6.3], "La18": [7.65, 0.54, 6.02], "La19": [2.44, 3.57, 3.85], "O22": [1.4, 5.14, 8.53], "O27": [6.11, 2.63, 6.84], "O29": [0.32, 9.24, 11.53], "O30": [3.75, 8.31, 3.48], "O35": [9.39, 1.99, 4.9], "O36": [0.6, 3.81, 10.81], "O37": [2.17, 1.27, 5.22], "O39": [1.05, 8.57, 4.04], "O43": [10.96, 7.87, 2.0], "O48": [3.03, 2.37, 1.62], "O49": [8.93, 2.8, 2.54], "O50": [0.37, 2.36, 1.56], "O54": [5.77, 9.81, 3.79], "O55": [9.82, 2.03, 8.23], "O56": [4.27, 10.59, 1.87], "O58": [3.32, 5.6, 3.7], "O59": [3.41, 3.54, 7.87], "O60": [9.56, 9.9, 1.03], "O62": [10.75, 11.63, 2.83], "O64": [0.84, 11.28, 5.12], "O67": [2.55, 0.37, 8.96], "O68": [9.45, 3.34, 10.48], "O70": [3.38, 10.64, 4.5], "O71": [9.8, 7.98, 11.17], "O72": [5.87, 11.79, 6.3], "O75": [1.6, 0.5, 2.73], "O76": [1.25, 7.54, 9.68], "O79": [3.11, 10.27, 7.42], "O81": [9.81, 0.98, 11.67], "O85": [8.26, 11.8, 2.01], "O89": [0.97, 2.49, 8.06], "Si92": [10.57, 8.64, 0.65], "Si94": [9.8, 11.45, 1.54], "Si95": [1.82, 3.83, 7.71], "Si98": [1.64, 8.62, 10.8], "Mg111": [10.65, 1.77, 2.99]}}, {"charge": "0", "unpaired_electrons": 0, "carriers": "on or beside the defect", "lowest_of_the_charges_tried_at_fermi_levels": "above 5.02 eV", "formation_energy_in_r2scan_ev": 0.94, "bonds_of_the_added_Mg": "O at 2.06, O at 2.12, O at 2.13, La at 3.29 Å", "other_minima": [{"uncorrected_energy_over_this_in_hse06_ev": -0.19, "unpaired_electrons": 0, "carriers": "some trapped elsewhere in the film"}, {"uncorrected_energy_over_this_in_hse06_ev": -0.11, "unpaired_electrons": 2, "carriers": "some away from the defect"}], "unpaired_electrons_tried_in_either_method": [0, 2], "starts": {"HSE06": 3, "r²SCAN": 19}, "largest_force_ev_per_angstrom": 0.053, "relaxed_positions_of_atoms_that_moved_over_0.15_angstrom": {"La1": [11.65, 2.09, 10.11], "La2": [5.39, 6.4, 3.85], "La4": [1.77, 6.98, 2.59], "La6": [10.83, 10.05, 4.61], "La8": [7.77, 2.12, 0.71], "La15": [5.64, 9.63, 6.21], "La18": [7.64, 0.54, 6.05], "La19": [2.39, 3.52, 3.85], "O22": [1.45, 5.17, 8.52], "O24": [7.5, 1.91, 9.68], "O26": [6.89, 2.63, 4.37], "O27": [6.1, 2.61, 6.86], "O29": [0.32, 9.26, 11.53], "O30": [3.77, 8.31, 3.48], "O34": [1.89, 0.85, 11.55], "O35": [9.19, 2.18, 5.29], "O36": [0.57, 3.91, 10.75], "O37": [2.21, 1.25, 5.21], "O39": [1.04, 8.57, 4.03], "O40": [6.05, 4.89, 5.44], "O41": [9.06, 7.0, 8.62], "O43": [11.01, 7.85, 1.99], "O47": [8.65, 4.69, 4.54], "O49": [8.93, 2.75, 2.69], "O50": [0.4, 2.29, 1.38], "O54": [5.81, 9.79, 3.77], "O55": [9.88, 2.03, 8.34], "O56": [4.32, 10.57, 1.86], "O58": [3.33, 5.57, 3.68], "O59": [3.44, 3.56, 7.89], "O60": [9.62, 9.94, 1.12], "O62": [10.78, 11.71, 2.89], "O67": [2.56, 0.36, 8.96], "O68": [9.44, 3.37, 10.54], "O71": [9.75, 8.04, 11.22], "O72": [5.85, 11.77, 6.33], "O74": [7.82, 11.44, 8.49], "O76": [1.24, 7.55, 9.7], "O78": [2.48, 7.78, 11.89], "O79": [3.14, 10.25, 7.45], "O81": [9.82, 1.02, 11.72], "O85": [8.28, 11.82, 2.06], "O89": [1.01, 2.52, 8.06], "Si92": [10.58, 8.67, 0.68], "Si94": [9.83, 11.51, 1.61], "Si95": [1.86, 3.86, 7.71], "Si98": [1.64, 8.62, 10.82], "Si101": [8.46, 3.13, 4.19], "Si107": [8.79, 2.86, 9.15], "Si109": [1.77, 1.34, 1.38], "Mg111": [10.8, 1.96, 3.02]}}]}